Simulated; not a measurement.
{"formula": "Zn3Te2Se", "space_group": "Cc", "property": "orbital make-up of the electronic states", "method": {"name": "r²SCAN+rVV10, with Löwdin's projections of the states", "program": "our DFT code", "known_error": "In our tests on 61 crystals, our DFT code and VASP agreed within 0.05 eV on a centre and 1 point on a share nine times in ten, but another choice of orbitals often changes a share by 10 to 60% of itself, and typically moves a centre by 0.1 eV, or by 0.3 for an early metal's d and 0.7 for a metal's p."}, "notes": ["Our DFT code projects the states on free atoms' orbitals, made orthogonal by Löwdin's method, and our own script averages over energy, so counts and shares are approximate.", "A shell's centre is the mean energy of the middle 80% of its filled states, over all its element's atoms, and its marks are the means around their 10% and 90% points. Its count includes its share of the bonds, so a formally empty shell has one too.", "In our tests against measurement (in arXiv:1505.05245 and arXiv:2007.11150), r²SCAN put the d states of Zn and Cd 1.6 to 3.2 eV too high.", "Energies are from the valence-band top, and states are counted down to −17 eV. A shell may have gaps between its marks, so its centre is a mean and needn't be a level. Weight in a distant band can pull a mark far out, and the centre too.", "The shares of the highest filled and the lowest empty state are means over any states that are degenerate with them. Those within 0.3 eV can differ, since a flatter band nearby can outweigh that state.", "These states are calculated without spin–orbit coupling, which would split Se 4p and Te 5p.", "The remaining notes are on the crystal's structure and ground state.", "The gap in r²SCAN+rVV10 is typically 20 to 30% too narrow, by our tests.", "With spin–orbit coupling a gap in r²SCAN+rVV10 is usually too narrow, so it needn't be nearer the real one than the gap without."], "caution": "Some of these results are doubtful; see the notes after them.", "structure": {"cell": {"a": 7.269, "b": 12.589, "c": 7.265, "beta": 109.43}, "sites": [["Zn", "4a", 0, 0.0752, 0], ["Zn", "4a", 0.0044, 0.2398, 0.5185], ["Zn", "4a", 0.0267, 0.4165, 0.0196], ["Te", "4a", 0.3846, 0.0845, 0.1371], ["Te", "4a", 0.3852, 0.253, 0.637], ["Se", "4a", 0.3853, 0.4199, 0.138]], "relaxed_in": "r²SCAN+rVV10", "starting_structure": "a calculated one from the Alexandria database"}, "values": {"filled_shells": {"Zn 3d": {"electrons_per_atom": 10.0, "centre_eV": -6.83, "lower_mark_eV": -7.0, "upper_mark_eV": -6.5}, "Te 5s": {"electrons_per_atom": 1.9, "centre_eV": -11.12, "lower_mark_eV": -11.6, "upper_mark_eV": -7.7}, "Te 5p": {"electrons_per_atom": 5.1, "centre_eV": -2.37, "lower_mark_eV": -5.3, "upper_mark_eV": -0.7}, "Se 4p": {"electrons_per_atom": 5.2, "centre_eV": -2.98, "lower_mark_eV": -5.7, "upper_mark_eV": -1.2}}, "shares_within_0.3_eV_of_the_valence_band_top_percent": {"Te 5p": 71, "Se 4p": 20, "Zn 3d": 5, "the rest": 4}, "shares_within_0.3_eV_of_the_conduction_band_bottom_percent": {"Te 5s": 19, "Te 5p": 6, "Se 4p": 2, "the rest": 73}, "shares_of_the_highest_filled_state_percent": {"Te 5p": 73, "Se 4p": 19, "Zn 3d": 5, "the rest": 3}, "shares_of_the_lowest_empty_state_percent": {"Te 5s": 22, "the rest": 78}}, "ground_state": {"method": "r²SCAN+rVV10", "program": "our DFT code", "energy_above_hull_meV_per_atom": 13, "magnetic_order": "none"}, "notes_on_the_results": {"notes": ["At the conduction-band bottom the band is so light that few k-points lie near it, so the shares within 0.3 eV of it may be off by 10 points.", "The rest of the states lies in shells that aren't named, such as most elements' outer s, or in no orbital, as between the atoms. At the conduction-band bottom it is so large that the named shells are a poor description. Most metals' empty p shells aren't projected on, so their neighbours' counts and shares take in part of that weight."]}, "run_times": {"this_property": ["Our DFT code, r²SCAN+rVV10 single point with density of states (12 atoms, 4×4×4 k-mesh, 648-point k-mesh for the density of states): 39 s on 16 vCPUs (AMD EPYC)."]}}